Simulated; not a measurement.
{"formula": "La2WO6", "space_group": "Pmn2_1", "property": "surface energy and band edges", "of": {"face": "(1 1 0)", "termination": "O, with 2 O at 1.21 Å, half a plane of W at 1.56 Å, La2O at 2.25 Å, 2 O at 2.48 Å, O at 2.68 Å and LaO2 at 3.24 Å beneath it as cut"}, "method": {"name": "r²SCAN on a slab, with HSE06 for the band edges that are marked so", "program": "dft", "known_error": "In our tests on ten faces, ionisation energies were on average 0.4 eV off in HSE06 and 0.8 in r²SCAN, and up to 1.1 and 1.7 too low (MgO), and seven faces' affinities 0.3 and 0.4 eV off on average, and up to 0.9 and 1.2; the surface energy is untested."}, "notes": ["The band edges are the crystal's own, and leave out the face's states in the gap.", "The cut isn't flat, but goes round some atoms.", "The cut breaks 13.5 La–O (2.37 to 2.69 Å) bonds per nm², for the two new faces together.", "The slab is bare and stoichiometric. A learned potential (PET-OMat) chose its cut and starting positions, from which r²SCAN relaxed it, with its middle held. A reconstruction may have been missed.", "The values leave out spin–orbit coupling.", "The remaining notes are on the crystal's structure and ground state.", "A real form can lie above another if it is made at high pressure or temperature. DFT can also misrank two forms, as r²SCAN puts rutile above anatase, and hcp Co above bcc.", "In a wide-gap oxide of Ti, V, Nb, Ta, Mo or W, the gap in r²SCAN is typically 0 to 15% below the measured edge of absorption, by our tests."], "values": {"surface_energy_J_per_m2": 0.85, "ionisation_energy_eV": 6.65, "electron_affinity_eV": 3.34, "ionisation_energy_hse06_eV": 7.39, "electron_affinity_hse06_eV": 3.02, "gap_at_face_eV": 2.88, "filled_surface_states_above_valence_top_eV": 0.42, "tensile_surface_stress_averaged_over_directions_N_per_m": 0.6, "outer_atoms_move_out_from_slab_middle_A": {"O": 0.07}}, "structure": {"cell": {"a": 16.578, "b": 8.89, "c": 5.529}, "sites": [["La", "2a", 0, 0.0371, 0], ["La", "2a", 0, 0.7106, 0.4158], ["La", "4b", 0.1598, 0.0059, 0.5065], ["La", "4b", 0.1811, 0.3411, 0.0371], ["W", "2a", 0, 0.2492, 0.5205], ["W", "4b", 0.1682, 0.7299, 0.989], ["O", "2a", 0, 0.0077, 0.5414], ["O", "2a", 0, 0.4482, 0.5373], ["O", "4b", 0.0794, 0.2117, 0.2743], ["O", "4b", 0.0837, 0.2139, 0.7565], ["O", "4b", 0.0957, 0.874, 0.17], ["O", "4b", 0.0996, 0.7709, 0.7283], ["O", "4b", 0.1108, 0.5828, 0.1494], ["O", "4b", 0.2296, 0.572, 0.8593], ["O", "4b", 0.2416, 0.798, 0.231], ["O", "4b", 0.2449, 0.8608, 0.7701]], "relaxed_in": "r²SCAN", "starting_structure": "a measured one from the Crystallography Open Database", "slab": {"atoms": 162, "thickness_A": 23.5, "surface_cell": {"a": 5.53, "b": 18.81, "gamma": 90.0}}}, "ground_state": {"method": "r²SCAN", "program": "dft", "energy_above_hull_meV_per_atom": 7, "magnetic_order": "none"}, "notes_on_the_results": {"notes": ["The remaining notes are on the crystal's structure and ground state.", "The crystal lies 7 meV per atom above another structure of this formula, one from the Materials Project in space group P2_12_12_1."]}, "run_times": {"this_property": ["The learned potential PET-OMat, first guess at the structure, which DFT may not use (54 atoms): 29 s on 4 vCPUs (Intel Xeon).", "The learned potential PET-OMat, screening and relaxations of candidate slabs, 4 runs: from 3.8 min (at most 128 atoms, 1 face) to 21 min (at most 200 atoms, 7 faces) on 16 vCPUs (AMD EPYC), summing to 38 min.", "r²SCAN relaxation in a fixed cell, 7 runs (cell with vacuum): from 43 s (54 atoms, 6 k-points, 8 steps) to 2.8 min (162 atoms, 3 k-points, 8 steps) on 16 vCPUs (AMD EPYC), summing to 11 min.", "r²SCAN single point, 14 runs: from 21 s (54 atoms, 6 k-points, cell with vacuum) to 4.2 min (162 atoms, 8 k-points, cell with vacuum) on 16 vCPUs, summing to 19 min.", "r²SCAN single point with band energies, 4 runs: from 19 s (54 atoms, 18 k-points, bands at 1 k-point) to 6.8 min (162 atoms, 8 k-points, bands at 18 k-points, cell with vacuum) on 16 vCPUs (AMD EPYC), summing to 18 min.", "r²SCAN single point with band energies (54 atoms, 8 k-points, bands at 1 k-point): 23 s on 4 vCPUs (AMD EPYC).", "HSE06 single point with band energies (54 atoms, 8 k-points, bands at 2 k-points): 55 s on 32 vCPUs (AMD EPYC).", "HSE06 single point, 2 runs (108 atoms, 3 k-points, cell with vacuum): 51 min to 2.8 h each on 32 vCPUs.", "HSE06 single point (54 atoms, 6 k-points, cell with vacuum): 23 min on 16 vCPUs (AMD EPYC).", "Together these used 147 vCPU-hours.", "These runs were for 4 cuts of its faces together."]}}